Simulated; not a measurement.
{"formula": "SrPd3Sb2", "space_group": "C2/m", "property": "Bader charges", "method": {"name": "r²SCAN, with Bader's analysis of the density", "program": "our DFT code", "known_error": "In our tests on over 100 crystals, our DFT code's and VASP's mean charges of an element differed by 0.01 e in the median, and by about 0.3 e at most, in perchlorates, where our DFT code's match a calculation with all the electrons."}, "notes": ["Sites are numbered by element in the order of the structure's list, and are given only where an element's atoms differ by 0.05 e or more.", "A Bader charge is not an oxidation state: in a salt it's usually smaller, and in an alloy it also counts how the atoms share the space.", "Our own script averages the atoms' charges, and gives any maximum of the density on a bond between two like atoms of a non-metal or metalloid to those atoms.", "Electrons between the atoms, as in an electride, count as an atom's unless the density has a maximum there.", "The values leave out spin–orbit coupling."], "values": {"mean_charges_e": {"Sr": 1.42, "Pd": -0.46, "Sb": -0.02}, "charges_of_unlike_sites_e": {"Pd1": -0.45, "Pd2": -0.42, "Pd3": -0.46, "Pd4": -0.54, "Pd5": -0.44, "Sb1": 0.02, "Sb2": 0.18, "Sb3": -0.26}, "mean_basin_volumes_Å3": {"Sr": 18.8, "Pd": 20.7, "Sb": 24.3}}, "structure": {"cell": {"a": 17.672, "b": 4.349, "c": 10.565, "beta": 106.72}, "sites": [["Sr", "2a", 0, 0, 0], ["Sr", "4i", 0.1573, 0, 0.702], ["Pd", "2d", 0, 0.5, 0.5], ["Pd", "4i", 0.0517, 0, 0.3226], ["Pd", "4i", 0.2186, 0, 0.3905], ["Pd", "4i", 0.3253, 0, 0.0376], ["Pd", "4i", 0.3753, 0, 0.8041], ["Sb", "4i", 0.1986, 0, 0.1263], ["Sb", "4i", 0.3613, 0, 0.5497], ["Sb", "4i", 0.4662, 0, 0.227]], "relaxed_in": "r²SCAN", "starting_structure": "a calculated one from the Alexandria database"}, "ground_state": {"method": "r²SCAN", "program": "our DFT code", "energy_above_hull_meV_per_atom": 0, "magnetic_order": "none"}, "run_times": {"this_property": ["Our DFT code, r²SCAN single point with Bader charges (18 atoms, 288 k-points): 24 s on 16 vCPUs (AMD EPYC)."]}}